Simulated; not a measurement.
{"formula": "Nb2GaC", "space_group": "P6_3/mmc", "property": "thermal expansion", "method": {"name": "the quasi-harmonic approximation to first order (Grüneisen's relation), by finite displacements in r²SCAN", "program": "The DFT code for the forces and stresses, with our own scripts for the phonons and their sums", "known_error": "In our test of r²SCAN on 24 metals, mostly elements, the mean coefficient near 300 K was typically 10% from the measured one, and nine in ten were within 27%, while along an axis r²SCAN and PBEsol differed by up to 7 × 10⁻⁶/K in seven metals, and by 17 in a layered one."}, "notes": ["The phonons are frozen waves at 2 special wavevectors, in supercells of up to 32 atoms, with the crystal pulled and pushed by up to 0.8%.", "The modes and the stiffness are kept as at 0 K, so above 300 K a real crystal's coefficient usually rises further than these do.", "The full quasi-harmonic approximation, which lets the crystal soften as it swells and here, as a simplification, takes each frequency as a straight line in the strain, is no surer than the first order.", "In our test, a finer set of wavevectors typically moved the Grüneisen parameter of a group of modes by under 0.1, but by up to 0.4, and its mean frequency by up to 6%.", "The listed modes are at the volume of 0 K, and their Grüneisen parameters are for pressure from all sides. A single mode's is less sure than a group's, above all at a low frequency.", "In a metal the axes are much less sure than their mean.", "Left out are defects, melting and other changes of phase, and any anharmonicity beyond the modes' shift with strain.", "A mean coefficient is over the directions, and at one temperature unless a range is named. The bulk moduli are Reuss's bound. Those at 0 and 300 K are the static lattice's at those temperatures' volumes, so they have only the softening that comes from swelling. The modes are grouped by frequency, and their Grüneisen parameters are weighted by heat capacity. Those, the thermal pressures and any compliances are at the volume of 0 K with zero-point motion, and the mean coefficient is the thermal pressure over three times the modulus there.", "Wavevectors q are in the reciprocal axes of the conventional cell."], "structure": {"cell": {"a": 3.139, "c": 13.551}, "sites": [["Nb", "4f", "1/3", "2/3", 0.59], ["Ga", "2c", "1/3", "2/3", 0.25], ["C", "2a", 0, 0, 0]], "relaxed_in": "r²SCAN", "starting_structure": "a calculated one from the Materials Project"}, "values": {"mean_linear_expansion_at_300_K_1e-6_per_K": 6.9, "expansion_by_axis_at_300_K_1e-6_per_K": {"a": 6.8, "b": 6.8, "c": 7.1}, "thermal_pressure_by_axis_at_300_K_MPa_per_K": {"a": 3.8, "b": 3.8, "c": 3.9}, "compliances_at_0_K_per_TPa": {"S11 + S12": 3.75, "S13": -1.86, "S33": 5.38}, "mean_linear_expansion_by_temperature_1e-6_per_K": {"100 K": 3.9, "200 K": 6.0, "300 K": 6.9, "400 K": 7.4, "500 K": 7.6, "700 K": 7.9, "1000 K": 8.1, "1300 K": 8.2}, "mean_linear_expansion_from_300_to_1000_K_1e-6_per_K": 7.7, "fully_quasi_harmonic_expansion_at_300_K_1e-6_per_K": 7.1, "electrons_part_of_expansion_1e-6_per_K": 0.1, "mean_gruneisen_parameter_at_300_K": 1.58, "mean_frequency_by_third_of_the_modes_cm-1": {"lowest": 127, "middle": 213, "highest": 520}, "gruneisen_parameter_by_third_of_the_modes": {"lowest": 1.7, "middle": 1.6, "highest": 1.3}, "part_of_mean_expansion_by_third_of_the_modes_1e-6_per_K": {"lowest": 2.8, "middle": 2.6, "highest": 1.4}, "thermal_pressure_at_300_K_MPa_per_K": 3.8, "zero_point_swelling_percent_of_volume": 0.45, "volume_at_300_K_Å3_per_atom": 14.57, "density_at_300_K_g_per_cm3": 7.62, "static_bulk_modulus_GPa": 187, "bulk_modulus_at_0_K_GPa": 184, "bulk_modulus_at_300_K_GPa": 181, "heat_capacity_at_constant_pressure_at_300_K_J_per_K_mol_atoms": 21.2, "specific_heat_at_300_K_J_per_g_K": 0.317, "electrons_part_of_heat_capacity_J_per_K_mol_atoms": 0.3, "calculated_wavevectors": [{"at": "q = (1/4, 0, 1/2)", "percent_of_zone": 50.0, "modes_as_cm-1_and_gruneisen_parameter": [[88, 1.9], [88, 1.9], [91, 1.2], [91, 1.2], [139, 1.8], [139, 1.8], [145, 1.5], [145, 1.5], [170, 1.84], [170, 1.84], [184, 1.28], [184, 1.28], [203, 1.49], [203, 1.49], [238, 1.88], [238, 1.88], [268, 1.55], [268, 1.55], [590, 1.15], [590, 1.15], [613, 1.09], [613, 1.09], [617, 1.14], [617, 1.14]]}, {"at": "q = (1/4, 1/4, 1/2)", "percent_of_zone": 50.0, "modes_as_cm-1_and_gruneisen_parameter": [[98, 1.8], [98, 1.8], [110, 1.8], [110, 1.8], [177, 1.67], [177, 1.67], [190, 2.21], [190, 2.21], [198, 1.45], [198, 1.45], [213, 1.85], [213, 1.85], [230, 1.34], [230, 1.34], [250, 1.72], [250, 1.72], [262, 1.66], [262, 1.66], [588, 1.19], [588, 1.19], [609, 1.21], [609, 1.21], [615, 1.31], [615, 1.31]]}]}, "measured": ["Measured: density 7.73 g/cm³."], "ground_state": {"method": "r²SCAN", "program": "dft", "energy_above_hull_meV_per_atom": 0, "magnetic_order": "none"}, "notes_on_the_results": {"notes": ["The wavevectors were chosen by the learned potentials PET-OMAD and PET-MAD, which give 7.7 and 6.3 × 10⁻⁶/K for the mean coefficient, on structures that the potentials relaxed and DFT didn't. In our tests such a set typically missed a denser one's mean coefficient by 1%, and one time in ten by 4%, and an axis by three times as much.", "No mode at these wavevectors has a negative Grüneisen parameter.", "In DFT the crystal has no imaginary mode at the wavevectors that were calculated for these numbers, near the volume that zero-point motion gives it. The electrons are smeared by 0.25 eV, which can hide an instability that comes from states near the Fermi level. The crystal is stable throughout the zone in the learned potentials PET-OMAD, PET-MAD and PET-OMat, on structures that the potentials relaxed and DFT didn't.", "A separate calculation of its harmonic spectrum, by frozen waves, found no imaginary mode at its own wavevectors."]}, "run_times": {"this_property": ["The learned potential PET-OMAD, relaxation, and quasi-harmonic phonons in supercells (8-atom unit cell): 1.9 min on 4 vCPUs (AMD EPYC).", "The learned potential PET-MAD, relaxation, and quasi-harmonic phonons in supercells (8-atom unit cell): 2.3 min on 4 vCPUs (AMD EPYC).", "The learned potential PET-OMat, relaxation, and quasi-harmonic phonons in supercells (8-atom unit cell): 1.9 min on 4 vCPUs (AMD EPYC).", "r²SCAN single point, 12 runs (8 atoms, 1,024 k-points): 10 to 20 s each on 4 vCPUs, summing to 2.8 min.", "r²SCAN single point, 28 runs (32 atoms): from 32 s (60 k-points) to 59 s (72 k-points, 530 eV cutoff) on 16 vCPUs (AMD EPYC), summing to 20 min.", "Together these used 6.1 vCPU-hours."]}}